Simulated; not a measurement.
{"property": "hyperfine couplings of a paramagnetic defect, as ESR and ENDOR would see them", "host": "diamond", "formula": "C", "defect": "Au on a site of C", "symbol": "Au_C", "charge": -1, "spin_S": "1", "method": "Every coupling is calculated by DFT, and not measured, in the plane-wave PAW program VASP 6.6.1 (a patched build), with the tensors as in Szász, Hornos, Marsman and Gali (Phys. Rev. B 88, 075202). Each is under its method's name: the screened hybrid HSE06; DD-PBE0, an unscreened hybrid with a share of 1/ε∞ = 0.173 of exact exchange (with ε∞ from r²SCAN in our DFT code); the meta-GGA r²SCAN; or the GGA PBEsol. With less exact exchange a trapped carrier tends to spread further. The cell has 216 sites, on r²SCAN's lattice from our DFT code, with the Γ point alone, a cutoff of 400 eV and the PAW files Au and C. The starting structure and the spin came from an earlier search over sites, shapes and spins, in r²SCAN and HSE06 in our DFT code. HSE06 relaxed it at that spin, aiming at forces under 0.05 eV/Å. Each method was then made self-consistent at that one structure and spin, from HSE06's orbitals. The contact term includes VASP's perturbative term for the core's polarisation at Au and C, which VASP finds with a GGA's potential in every method. No quadrupole coupling is given for Au, as the field gradient there depends too much on the PAW file or on spin–orbit coupling. No zero-field splitting is given, since this method can't give one for spins on heavier atoms or on separate anions. The calculation is scalar-relativistic, with no spin–orbit coupling, and so has no g shift and no orbital term. It has no vibrations either. Nuclear spins, moments and abundances are from EasySpin's table, after Stone (IAEA INDC(NDS)-0658 and 0650).", "lab_check": "For transition-metal guests' own nuclei, the method missed its check against 28 measured couplings: HSE06's median error in a coupling's size was 39%, with 8 within 30%. DD-PBE0's was 39%, r²SCAN's 51% and PBEsol's 48%. Even the 16 d³ and d⁵ ions of V to Fe, which have little orbital moment, were all too small in size in HSE06, by 30 to 57%. The 5 d⁷ and d⁸ ions of Co, Ni and Cu, whose orbital term is left out, were all too large, by 15 to 216%. For nuclei other than transition-metal guests' own, the method passed its check against 73 measured couplings of 45 centres: HSE06's median error in a coupling's size was 7%, with 65 within 30%. DD-PBE0's was 7%, r²SCAN's 10% and PBEsol's 19%. HSE06's median error in 16 measured quadrupole couplings' sizes was 8%, and 58 of 71 centres had the point group of their source's model. Signs weren't checked, and many of the measured values were read from abstracts or from others' tables. Another 8 measured centres have no finished calculation.", "known_error": "In tests in HSE06 on a few centres, the largest coupling of the atom with the most spin changed by up to 7% in a cell twice as large (5 centres, in SiC, AlN, Si₃N₄ and HfO₂), by up to 3% with a higher cutoff and finer grids (9 centres), and by under 1% when relaxed further (10). In the first two of those tests, weaker couplings changed by up to 11% and 6%. All of those were at the Γ point. For five more centres in smaller cells of InGaZnO₄, In₂O₃ and ZnO, three of them at a mean-value point, the higher cutoff and finer grids changed none by over 4%. In narrower gaps the spin reaches further, and the errors are larger: for Se⁺ in Si, in PBEsol, 512 sites on a mesh changed the nearest Si's coupling by about 20%, and a weaker one by over a factor of two. Each PAW file was tested on a few small radicals or free ions, against all-electron X2C in PySCF in the same functional, with the coupling's operator by our own code. Each isotope below has VASP's error in a for the worst test with s-like spin, and for the worst with pure p or d spin, whose a comes from polarisation alone, where there was such a test. Those errors are percentages of the all-electron HSE06 value, and a positive one lies on the side away from zero. With p or d spin, much of r²SCAN's and PBEsol's difference from HSE06 in a is this error in the core's treatment, so b and the atoms' spins compare the functionals more fairly. The field gradients weren't tested in that way. Quadrupole couplings of B, Zn, Ga, Ge and In may be somewhat off. Searching 47 defects again, with three times the random moves, found a state that was over 0.1 eV lower at 5 of their 154 stable charges (3%), all in oxides.", "definitions": "Couplings are for H = S·A·I, with the state's whole spin S, and include the sign of the isotope's magnetic moment. The isotropic part a is the contact term. The axial part b is half of the dipolar principal value of largest size, so an axial tensor has a + 2b along its axis and a − b across it. At g = 2, 28.0 MHz splits a line by 1 mT. Vzz is the electric field gradient's principal value of largest size, and η is |Vxx − Vyy|/|Vzz|. In the methods other than HSE06, b and Vzz are from the principal values whose axes lie nearest to HSE06's. An atom's spin is the net spin, in electrons, of all the space that is nearer to it than to any other atom, so a vacancy's is shared among its neighbours. The parts by angular momentum are those within its PAW sphere, which misses much of a diffuse orbital and can take in some of a neighbour's. Places are in Å from the defect's middle. They and the axes are in the Cartesian frame of the primitive cell below. A small v is a vacancy.", "notes": ["Another state, with S = 0, was relaxed too, and in HSE06 lies 0.17 eV above this one.", "Spin lies in the d shell of Au. Except in high-spin d⁵ and octahedral d³, the missing orbital term can change its couplings by up to a factor of three, or even their sign."], "structure_in_HSE06": {"in_words": "One Au lies on a 4-fold site of C, with 6 C at 1.89 to 2.54 Å.", "atoms_as_element_x_y_z_spin": ["Au 0.00 0.00 0.00 0.48", "C 1.10 -1.10 -1.09 0.01", "C -1.15 1.15 -1.01 0.31", "C -1.14 -1.02 1.15 0.31", "C 1.02 1.14 1.15 0.31"]}, "spin_on_all_atoms_by_element": {"HSE06": {"Au": 0.48, "C": 1.52}, "DD-PBE0": {"Au": 0.48, "C": 1.52}, "r²SCAN": {"Au": 0.46, "C": 1.54}, "PBEsol": {"Au": 0.46, "C": 1.55}}, "isotopes": {"¹⁹⁷Au": {"I": "3/2", "γ/2π_MHz/T": 0.741, "Q_barn": 0.547, "natural_abundance_percent": 100.0, "tests_on_radicals": {"with pure d spin": {"all_electron_a_in_HSE06_MHz": -179, "VASP's_error_percent": {"HSE06": -9, "PBEsol": 14}}, "with s-like spin": {"all_electron_a_in_HSE06_MHz": 2786, "VASP's_error_percent": {"HSE06": 5, "r²SCAN": 8, "PBEsol": 12}}, "VASP's_error_in_b_in_HSE06_percent": 25}}, "¹³C": {"I": "1/2", "γ/2π_MHz/T": 10.708, "natural_abundance_percent": 1.07, "tests_on_radicals": {"with s-like spin": {"all_electron_a_in_HSE06_MHz": 288, "VASP's_error_percent": {"HSE06": 1, "r²SCAN": 9, "PBEsol": 5}}, "with pure p spin": {"all_electron_a_in_HSE06_MHz": 83.2, "VASP's_error_percent": {"HSE06": 5, "r²SCAN": 40, "PBEsol": 19}}, "VASP's_error_in_b_in_HSE06_percent": 3}}}, "about_the_shells": "No symmetry was imposed on the runs. The approximate point group has those of the crystal's operations that keep the nearby atoms within 0.07 Å (0.2 Å in a flexible network, if its bonds match), and the main spins and their couplings within 15%, in HSE06 or on a mesh if one was run. Spins and tensors are averaged over it, since the supercell and its k-point often have less symmetry than the defect. Where they split like nuclei by more than that, the group found is too low. A shell is the nuclei of one element that lie about as far from the defect's middle and whose principal values match within about 5% of the largest, by symmetry or by chance. Its values are their mean, and its place, neighbours and axis are those of one of them. Only the defect's own atoms, those with the most spin and the most strongly coupled are given, and none that lies nearly as close to the defect's image in the next cell. The values are for one frozen structure, whose spin can be gathered on fewer atoms than ESR finds. A real centre that hops or tunnels between like distortions shows their average, and one on another of the host's sites may differ.", "approximate_point_group": "C3v", "shells": [{"nucleus": "¹⁹⁷Au", "count": 1, "role": "the defect's own and the one with the most spin in HSE06", "place_Å": "0.00 0.00 0.00", "neighbours": "6 C at 1.89 to 2.54 Å", "spin_on_each_atom": {"HSE06": 0.481, "DD-PBE0": 0.477, "r²SCAN": 0.46, "PBEsol": 0.455}, "spin_in_its_sphere_in_HSE06": {"s": -0.008, "p": 0.283, "d": 0.288}, "isotropic_a_MHz": {"HSE06": -64.8, "DD-PBE0": -57.3, "r²SCAN": -64.8, "PBEsol": -31.0}, "core's_part_of_a_in_HSE06_MHz": -18.7, "axial_b_MHz": {"HSE06": -18.8, "DD-PBE0": -18.5, "r²SCAN": -17.9, "PBEsol": -17.6}, "principal_values_in_HSE06_MHz": [-102, -46.0, -46.0], "axis_of_b_in_HSE06": "-0.58 0.58 0.58"}, {"nucleus": "¹³C", "count": 3, "place_Å": "-1.15 1.15 -1.01", "from_the_nearest_atom_with_the_most_spin_Å": 1.91, "neighbours": "3 C at 1.47 to 1.50 Å and 1 Au at 1.91 Å", "spin_on_each_atom": {"HSE06": 0.315, "DD-PBE0": 0.308, "r²SCAN": 0.317, "PBEsol": 0.286}, "spin_in_its_sphere_in_HSE06": {"s": 0.014, "p": 0.209}, "isotropic_a_MHz": {"HSE06": 24.2, "DD-PBE0": 20.7, "r²SCAN": 32.8, "PBEsol": 12.4}, "core's_part_of_a_in_HSE06_MHz": -24.1, "axial_b_MHz": {"HSE06": 19.3, "DD-PBE0": 18.9, "r²SCAN": 20.1, "PBEsol": 17.3}, "principal_values_in_HSE06_MHz": [62.7, 5.74, 4.04], "axis_of_b_in_HSE06": "0.55 -0.55 0.62"}, {"nucleus": "¹³C", "count": 6, "place_Å": "-2.75 0.94 -2.66", "from_the_nearest_atom_with_the_most_spin_Å": 3.94, "neighbours": "4 C at 1.52 to 1.55 Å", "spin_on_each_atom": {"HSE06": 0.03, "DD-PBE0": 0.03, "r²SCAN": 0.031, "PBEsol": 0.03}, "spin_in_its_sphere_in_HSE06": {"s": 0.005, "p": 0.017}, "isotropic_a_MHz": {"HSE06": 18.2, "DD-PBE0": 18.1, "r²SCAN": 20.2, "PBEsol": 18.2}, "core's_part_of_a_in_HSE06_MHz": -1.48, "axial_b_MHz": {"HSE06": 1.81, "DD-PBE0": 1.8, "r²SCAN": 1.89, "PBEsol": 1.78}, "principal_values_in_HSE06_MHz": [21.8, 16.4, 16.4], "axis_of_b_in_HSE06": "0.60 -0.50 0.62"}, {"nucleus": "¹³C", "count": 3, "place_Å": "-2.76 2.76 -0.84", "from_the_nearest_atom_with_the_most_spin_Å": 3.99, "neighbours": "4 C at 1.51 to 1.55 Å", "spin_on_each_atom": {"HSE06": 0.019, "DD-PBE0": 0.019, "r²SCAN": 0.02, "PBEsol": 0.019}, "spin_in_its_sphere_in_HSE06": {"s": 0.003, "p": 0.011}, "isotropic_a_MHz": {"HSE06": 11.0, "DD-PBE0": 10.9, "r²SCAN": 12.2, "PBEsol": 10.7}, "core's_part_of_a_in_HSE06_MHz": -0.94, "axial_b_MHz": {"HSE06": 1.2, "DD-PBE0": 1.2, "r²SCAN": 1.26, "PBEsol": 1.21}, "principal_values_in_HSE06_MHz": [13.4, 9.86, 9.75], "axis_of_b_in_HSE06": "0.62 -0.62 0.48"}, {"nucleus": "¹³C", "count": 3, "place_Å": "-1.88 1.88 0.03", "from_the_nearest_atom_with_the_most_spin_Å": 2.66, "neighbours": "4 C at 1.47 to 1.56 Å", "spin_on_each_atom": {"HSE06": -0.007, "DD-PBE0": -0.005, "r²SCAN": -0.008, "PBEsol": 0.0}, "spin_in_its_sphere_in_HSE06": {"s": -0.003, "p": -0.01}, "isotropic_a_MHz": {"HSE06": -8.06, "DD-PBE0": -7.23, "r²SCAN": -8.19, "PBEsol": -5.01}, "core's_part_of_a_in_HSE06_MHz": 0.94, "axial_b_MHz": {"HSE06": 0.34, "DD-PBE0": 0.35, "r²SCAN": 0.37, "PBEsol": 0.39}, "principal_values_in_HSE06_MHz": [-8.73, -8.06, -7.38]}, {"nucleus": "¹³C", "count": 6, "place_Å": "-1.87 0.07 -1.77", "from_the_nearest_atom_with_the_most_spin_Å": 2.57, "neighbours": "4 C at 1.50 to 1.57 Å", "spin_on_each_atom": {"HSE06": 0.008, "DD-PBE0": 0.01, "r²SCAN": 0.006, "PBEsol": 0.015}, "spin_in_its_sphere_in_HSE06": {"s": -0.002, "p": -0.009}, "isotropic_a_MHz": {"HSE06": -6.4, "DD-PBE0": -5.72, "r²SCAN": -6.49, "PBEsol": -3.9}, "core's_part_of_a_in_HSE06_MHz": 0.9, "axial_b_MHz": {"HSE06": -0.49, "DD-PBE0": -0.52, "r²SCAN": -0.47, "PBEsol": -0.61}, "principal_values_in_HSE06_MHz": [-7.39, -6.35, -5.46]}, {"nucleus": "¹³C", "count": 1, "place_Å": "1.10 -1.10 -1.09", "from_the_nearest_atom_with_the_most_spin_Å": 1.89, "neighbours": "3 C at 1.48 to 1.49 Å and 1 Au at 1.89 Å", "spin_on_each_atom": {"HSE06": 0.01, "DD-PBE0": 0.012, "r²SCAN": 0.006, "PBEsol": 0.02}, "spin_in_its_sphere_in_HSE06": {"s": -0.001, "p": -0.004}, "isotropic_a_MHz": {"HSE06": -4.6, "DD-PBE0": -4.04, "r²SCAN": -3.98, "PBEsol": -2.47}, "core's_part_of_a_in_HSE06_MHz": 0.45, "axial_b_MHz": {"HSE06": -1.24, "DD-PBE0": -1.14, "r²SCAN": -1.53, "PBEsol": -0.76}, "principal_values_in_HSE06_MHz": [-7.08, -3.36, -3.36], "axis_of_b_in_HSE06": "0.58 -0.58 -0.58"}, {"nucleus": "¹³C", "count": 3, "place_Å": "1.80 -1.80 0.01", "from_the_nearest_atom_with_the_most_spin_Å": 2.55, "neighbours": "4 C at 1.48 to 1.57 Å", "spin_on_each_atom": {"HSE06": 0.015, "DD-PBE0": 0.015, "r²SCAN": 0.015, "PBEsol": 0.015}, "spin_in_its_sphere_in_HSE06": {"s": 0.001, "p": 0.004}, "isotropic_a_MHz": {"HSE06": 5.34, "DD-PBE0": 5.23, "r²SCAN": 5.52, "PBEsol": 4.76}, "core's_part_of_a_in_HSE06_MHz": -0.32, "axial_b_MHz": {"HSE06": 0.74, "DD-PBE0": 0.73, "r²SCAN": 0.71, "PBEsol": 0.72}, "principal_values_in_HSE06_MHz": [6.82, 4.8, 4.42], "axis_of_b_in_HSE06": "0.66 -0.66 0.37"}], "agreement_between_methods": {"about": "Each is against HSE06. The overlap is 1 − Σ|s − s′|/Σ(|s| + |s′|) over all atoms, and is 1 where their spins are the same. The counts and the mean are over the shells above that have a principal value of 5 MHz or more in HSE06, and the mean is of the changes' sizes, in the principal value whose axis lies nearest to that of HSE06's largest.", "DD-PBE0": {"overlap_of_the_atoms'_spins": 0.99, "shells_with_the_same_sign_of_a": "8 of 8", "same_strongest_shell": true, "mean_change_in_the_largest_principal_value_percent": 6}, "r²SCAN": {"overlap_of_the_atoms'_spins": 0.97, "shells_with_the_same_sign_of_a": "8 of 8", "same_strongest_shell": true, "mean_change_in_the_largest_principal_value_percent": 5}, "PBEsol": {"overlap_of_the_atoms'_spins": 0.94, "shells_with_the_same_sign_of_a": "8 of 8", "same_strongest_shell": true, "mean_change_in_the_largest_principal_value_percent": 22}}, "host_crystal": {"space_group": "Fd-3m", "primitive_cell_Å": ["0.0000 1.7799 -1.7799", "-1.7799 -1.7799 0.0000", "0.0000 1.7799 1.7799"], "supercell_matrix": [[-3, 0, 3], [-3, 0, -3], [-3, -6, -3]], "nearest_image_Å": 10.7}, "run_times": ["a rough start in PBEsol or PBEsol+U, an HSE06 relaxation, and the couplings in HSE06 and then in the three other methods, in VASP (216 atoms): 2,836 s on 16 vCPUs (AMD EPYC).", "a rough start in PBEsol or PBEsol+U and an HSE06 relaxation of the other state, in VASP (216 atoms): 1,707 s on 16 vCPUs (AMD EPYC)."]}